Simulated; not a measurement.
{"formula": "PoO2", "space_group": "Fm-3m", "property": "point defect", "of": {"defect": "O vacancy"}, "method": {"name": "DD-RSH-CAM supercell at one k-point, with the atoms held where r²SCAN left them after a search in PBEsol, and corrected for its size", "program": "VASP 6.6.1, with our DFT code for the band gap and the permittivities, and pydefect 0.10.1 for the correction", "known_error": "Seven anion vacancies' levels were 0.2 eV from measured ones on average."}, "notes": ["In our tests on nine oxides of Zn, Cd or main-group metals, DD-RSH-CAM's gap was always wider than the measured one, by 0.7 eV on average. So this gap may be too wide, and levels may lie nearer one edge or both than is given.", "The remaining notes are on the crystal's structure and ground state.", "A real form can lie above another if it is made at high pressure or temperature. DFT can also misrank two forms, as r²SCAN puts rutile above anatase, and hcp Co above bcc.", "Nearly all the compounds of Po from which the hull is built are copies of like elements' compounds, so a missing competing phase is likelier than usual.", "Without spin–orbit coupling, the gap in r²SCAN of a compound of Pb, Bi or Po can be far wider than the real one, as it is in PbTe and Bi₂Te₃.", "With spin–orbit coupling a gap in r²SCAN is usually too narrow, so it needn't be nearer the real one than the gap without."], "caution": "Some of these results are doubtful; see the notes after them.", "values": {"host_band_gap_eV": 2.83, "stable_charges": null, "transition_levels": [{"charges": "+2/0", "above_valence_band_eV": 2.35, "below_conduction_band_eV": 0.48}]}, "structure": {"cell": {"a": 5.453}, "sites": [["Po", "4a", 0, 0, 0], ["O", "8c", 0.25, 0.25, 0.25]], "relaxed_in": "r²SCAN", "starting_structure": "a measured one from the Crystallography Open Database"}, "ground_state": {"method": "r²SCAN", "program": "our DFT code", "energy_above_hull_meV_per_atom": 73, "magnetic_order": "none"}, "notes_on_the_results": {"notes": ["Charges from +2 to 0 were calculated, in a supercell of 60 atoms whose images lie 10.2 Å apart. There, at one mean-value k-point, away from Γ, VASP relaxed five defect structures with PBEsol, and then, with r²SCAN, the best at each charge that the defect held. A relaxation stops, often at its first step in the second functional, once it is predicted to gain under 4 meV more in the first or 8 meV in the second, and that gain is counted. One that runs out of steps may have up to 50 meV left. The size correction (after Kumagai and Oba) uses a static permittivity of over 200.", "VASP then ran DD-RSH-CAM on two of the defect's structures and on the perfect cell, with the atoms held. Those are the states that were stable in r²SCAN or might become so, and the hybrid hasn't tested any other charge. The valence-band top is the perfect cell's highest level, moved by r²SCAN's step from its k-point to the true top, and the gap of 2.8 eV is DD-RSH-CAM's by our DFT code. These values leave out spin–orbit coupling, which narrows the ground state's gap by 0.62 eV. DD-RSH-CAM's share of exact exchange falls from 100% at short range to 13% at long range, which is the inverse of the crystal's electronic permittivity, and is half way between at 0.3 Å.", "The study in r²SCAN has these doubts. A separate search, for the crystal's doping limits, found this defect lower, with a formation energy at the valence-band top of −4.18 eV at a charge of +3. So which charges are stable isn't settled, nor is any level or energy that this undercuts. The hybrid ran only on its structures, so a level beside a charge of +3 isn't settled here either.", "As the Fermi level rises through the gap, the defect's charge seems to go from +2 to 0. (+2/0) lies 2.35 eV above the valence-band top and 0.48 eV below the conduction-band bottom. It takes more than one electron at once (negative U), and there the charge +1 lies 0.47 eV higher by a hydrogen-like estimate. No negative state was found to be stable in the gap.", "Counting from the valence-band top, the study from r²SCAN's energies, in HSE06's gap of 2.6 eV, has (+2/0) at 2.27 eV. That puts (+2/0) 0.31 eV below HSE06's conduction-band bottom.", "At a charge of +2, its 4 nearest Po (at first 2.36 Å away) move about 0.2 Å outwards, and its 6 nearest O (at first 2.73 Å away) move about 0.15 Å inwards. At a charge of 0, its 4 nearest Po (at first 2.36 Å away) move about 0.05 Å outwards, and its 6 nearest O (at first 2.73 Å away) move about 0.05 Å outwards.", "No run was made at a negative charge, since the search stops where PBEsol shows no level of the defect's own for more electrons, so such a state isn't ruled out.", "The remaining notes are on the crystal's structure and ground state.", "Its volume ends 9% smaller than in the measured structure from which it began, which is beyond the usual error.", "The crystal lies 73 meV per atom above another structure of this formula, one built by analogy with a form of TeO₂, in space group Pbca."]}, "run_times": {"this_property": ["Our DFT code, r²SCAN DFPT permittivity and Born charges with their ground state (3 atoms, 6×6×6 k-mesh, 6×6×6 k-mesh for the field's response in a reduced basis, 10×10×10 k-mesh for the sum of the electric susceptibility): 26 s on 4 vCPUs (AMD EPYC).", "Our DFT code, RPA@r²SCAN dielectric matrix at one q-point with its ground state (3 atoms, 2×2×2 k-mesh, 364 empty bands, 150 eV screening cutoff): 3 s on 4 vCPUs (Intel Xeon).", "Our DFT code, DD-RSH-CAM single point (3 atoms, 6×6×6 k-mesh): 8 s on 16 vCPUs (Intel Xeon).", "Our DFT code, DD-RSH-CAM's screened stand-in single point with band energies (3 atoms, 6×6×6 k-mesh, bands at 2 k-points): 6 s on 16 vCPUs (AMD EPYC).", "Our DFT code, r²SCAN single point (3 atoms, 6×6×6 k-mesh): 2 s on 4 vCPUs (AMD EPYC).", "Our DFT code, HSE06 single point with band energies (3 atoms, 6×6×6 k-mesh, bands at 2 k-points): 9 s on 16 vCPUs (AMD EPYC).", "Our DFT code, r²SCAN single point with band energies (3 atoms, 432 k-points, bands at 4 k-points): 2 s on 4 vCPUs (AMD EPYC).", "Our DFT code, r²SCAN DFPT Γ-point phonons, permittivity and Born charges with their ground state (3 atoms, 6×6×6 k-mesh, 6×6×6 k-mesh for the field's response in a reduced basis, 10×10×10 k-mesh for the sum of the electric susceptibility): 22 s on 4 vCPUs (Intel Xeon 6975P-C).", "Our DFT code, r²SCAN DFPT Γ-point phonons with their ground state (3 atoms, 1,024 k-points): 1.9 min on 4 vCPUs (AMD EPYC 7R43).", "pydefect, finite-size charge corrections, 5 runs: 2 to 3 s each on 4 vCPUs (AMD EPYC), summing to 12 s.", "Its runs, timed or not, include those on the perfect crystal, and the semilocal search for the defect's structures."]}}